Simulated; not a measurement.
{"formula": "SrSn2Bi", "space_group": "P4/mmm", "property": "electric field gradients and quadrupole couplings", "method": {"name": "r²SCAN+rVV10", "program": "dft", "known_error": "In our tests on 74 crystals, 83 quadrupole couplings of various elements lay typically 10% from the measured ones, and within 25% four times in five, though small ones can be far off."}, "notes": ["The gradients are for atoms at rest. Vzz is the tensor's principal value of largest size. A coupling is the size of eQVzz/h, for the isotope's tabulated quadrupole moment Q (Stone, IAEA, INDC(NDS)-0833, 2021, and for Bi arXiv:2503.19488). The gradients are calculated with harder PAW data than usual, which can change the gradients at elements other than Bi by about a tenth.", "Spin–orbit coupling is left out, which can move the gradients at and beside Sn and Bi. In our tests it moved some heavy elements' by next to nothing, and Bi's in Bi₂Se₃ by over half."], "caution": "Some of these results are doubtful; see the notes after them.", "values": {"sites": {"Sr": {"Vzz_1e21_V_per_m2": 1.12, "asymmetry": 0.0, "isotope": "87Sr", "quadrupole_coupling_size_MHz": 8.27, "highest_NQR_line_MHz": 1.38}, "Sn": {"Vzz_1e21_V_per_m2": 14.4, "asymmetry": 0.43}, "Bi": {"Vzz_1e21_V_per_m2": 61.6, "asymmetry": 0.0, "Vzz_axis": "along c", "isotope": "209Bi", "quadrupole_coupling_size_MHz": 629, "highest_NQR_line_MHz": 105}}}, "structure": {"cell": {"a": 4.809, "c": 5.078}, "sites": [["Sr", "1a", 0, 0, 0], ["Sn", "2e", 0, 0.5, 0.5], ["Bi", "1c", 0.5, 0.5, 0]], "relaxed_in": "r²SCAN+rVV10", "starting_structure": "a calculated one from the Alexandria database"}, "ground_state": {"method": "r²SCAN+rVV10", "program": "dft", "energy_above_hull_meV_per_atom": 78, "magnetic_order": "none"}, "notes_on_the_results": {"notes": ["By Löwdin's projections, Bi's p orbital along the axis of Vzz holds 0.91 electrons, and the two across it 1.15 each on average. These counts move charge from anions to cations, so they compare only between sites with like neighbours, and to about 0.03 electron. In our tests such counts followed large changes of a gradient, but not always those of about 10%.", "At Sr and Sn, a coarser mesh of k-points may change the gradient by up to a quarter, or by 0.04 × 10²¹ V/m² where it is small."]}, "run_times": {"this_property": ["r²SCAN+rVV10 single point with electric field gradients, 2 runs (4 atoms, 800 eV cutoff): 17 s (3,168 k-points) and 37 s (8,624 k-points) on 16 vCPUs (AMD EPYC).", "r²SCAN+rVV10 single point (4 atoms, 1,764 k-points): 24 s on 4 vCPUs (AMD EPYC).", "Together these used 16 vCPU-minutes."]}}